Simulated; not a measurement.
{"formula": "RbMnF3", "space_group": "Pm-3m", "property": "relaxed structure and ground state", "method": {"name": "r²SCAN+U (U = 1.7 eV on Mn)", "program": "dft", "in_general": "The crystal is relaxed with density functional theory in a plane-wave PAW code, using r²SCAN+U, with spin. That is r²SCAN, a meta-GGA functional, with Dudarev's U of 1.4 eV on Ti, 1 eV on V, 1 eV on Cr, 1.7 eV on Mn, 2.5 eV on Fe, 2.3 eV on Co, 2.4 eV on Ni, 2.7 eV on Mo and 3 eV on W. DFT starts from a learned potential's guess (PET-MAD or PET-OMat) where that lies near the starting structure, and from the starting structure too where the guess goes far. A few collinear magnetic orders are tried wherever a moment survives, and the relaxation keeps the starting symmetry unless such an order, or an order of the orbitals, lowers it. All this is at 0 K, for perfectly ordered crystals, without zero-point energy, spin–orbit coupling or long-range dispersion forces. Each U acts on the metal's d orbitals, made orthogonal to its neighbours' orbitals. Shinagawa et al. fitted the values to oxides' enthalpies and cathodes' voltages (2026, arXiv:2611.35542), and we refitted V's and Fe's to measured enthalpies, since theirs act on other orbitals and are too strong on these. With a U the d electrons can settle in several states. So where a magnetic ion's electrons have a choice of orbitals, or a magnet has little or no gap, the DFT code searches for the lowest state within the cell. Where its orbitals have less symmetry than the crystal, the atoms are free to follow. Bonding puts some charge into orbitals that are formally empty, most often under 0.4 of an electron for each orbital and spin, but up to about 0.75 in those that point at the anions around trivalent or tetravalent Mn or Ni. So a d shell's printed occupations add up to more than its ion's count, by about 0.3 for a divalent ion in an oxide, 1 for a trivalent one, 2 for a tetravalent one, and 2 to 4.5 where it is formally empty.", "caveats": ["The reference energies of O₂, F₂, Cl₂ and each metal with a U, and most values of U, were fitted to measured formation enthalpies, which may have included this crystal's."]}, "structure": {"cell": {"a": 4.244}, "sites": [["Rb", "1a", 0, 0, 0], ["Mn", "1b", 0.5, 0.5, 0.5], ["F", "3c", 0, 0.5, 0.5]], "relaxed_in": "r²SCAN+U (U = 1.7 eV on Mn)", "starting_structure": "a calculated one from the Materials Project", "before_relaxation": {"space_group": "Pm-3m", "cell": {"a": 4.232}, "sites": [["Rb", "1a", 0, 0, 0], ["Mn", "1b", 0.5, 0.5, 0.5], ["F", "3c", 0, 0.5, 0.5]]}}, "values": {"volume_Å3_per_atom": 15.28, "density_g_per_cm3": 4.29, "formation_energy_eV_per_atom": -3.043, "band_gap_eV": 4.45, "least_direct_gap_eV": 4.53, "magnetic_order": "antiferromagnetic", "net_spin_moment_μB_per_formula_unit": 0.0, "largest_atomic_spin_moment_μB": 4.26}, "notes_on_the_results": {"notes": ["Relaxed RbMnF₃: space group Pm-3m, 5 atoms in the primitive cell, 15.28 Å³ per atom, 4.29 g/cm³", "Neighbours: Rb has 12 F at 3.00 Å [RbF₁₂ cuboctahedron]. Mn has 6 F at 2.12 Å [MnF₆ octahedron]. F has 2 Mn at 2.12 Å (180° apart) and 4 Rb at 3.00 Å. The shortest Rb–Mn distance is 3.67 Å.", "Formation energy: −3.043 eV per atom, from bcc Rb (space group Im-3m), Mn's fitted energy and F₂'s fitted energy.", "Magnetism: antiferromagnetic, with no net moment. Spins are opposed in all of the Mn–Mn pairs at 4.24 Å and in none at 6.00 Å. The spins form alternating (111) layers, 2.4 Å apart. The pairs that F bridges at over 140° are Mn–F–Mn at 4.24 Å (180°), all opposed. The moments within atomic spheres, whose radii are about 0.4 of each atom's shortest bond and so grow with it, are Mn ±4.26 μB.", "This is the lowest state found from four collinear starts. On the structure relaxed from parallel spins, rougher runs with fewer k-points give the states these energies in meV per Mn, by the share of Mn–Mn pairs that are opposed: this order (all at 4.24 Å), −29; 2/3 at 4.24 Å, −20; 1/3 at 4.24 Å, −10.4; parallel, 0. With the full k-points, and relaxed only where that promised a gain, this state lies 29 meV per Mn below parallel spins. Relaxing this order promised next to no gain, so its structure is the one to which the parallel start relaxed.", "Occupations of the d shells' natural orbitals, out of 1 for each spin, with U = 1.7 eV on Mn: Mn, majority 1.00 × 3, 0.99 × 2 and minority 0.07 × 2, 0.03 × 3.", "Band gap (r²SCAN+U): 4.45 eV, indirect. The least direct gap is 4.53 eV. That is in the zone of the magnetic cell, which is twice as large as the crystal's primitive cell and folds its bands."]}, "run_times": {"this_calculation": ["r²SCAN+U single point, 9 runs (spin-polarised): from 3 s (5 atoms, 108 k-points) to 14 s (10 atoms, 6×6×6 k-mesh) on 4 vCPUs, summing to 60 s.", "r²SCAN+U relaxation (5 atoms, 108 k-points, spin-polarised, 4 steps): 7 s on 4 vCPUs (AMD EPYC).", "r²SCAN+U single point with band energies, 2 runs (10 atoms, 6×6×6 k-mesh, spin-polarised): 10 s (bands at 12 k-points) and 12 s (bands at 32 k-points) on 4 vCPUs (AMD EPYC).", "Together these used 5.9 vCPU-minutes."]}}